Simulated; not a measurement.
{"formula": "CaCuW2O8", "space_group": "P-1", "property": "band gap", "method": {"name": "HSE06, without phonons or spin–orbit coupling, but for the values that name the coupling", "program": "dft", "known_error": "In our tests on nine magnetic oxides of copper, HSE06's gap was always wider than the measured one, by 1.4 eV on average."}, "notes": ["Whether the gap is direct is judged in the zone of the magnetic cell, which is twice as large as the crystal's primitive cell and folds its bands.", "Excitations within a partly filled d shell can absorb light far below this gap.", "That is with the moments along c, and is only an estimate, since a magnet's band edges may be other states in the two methods.", "The remaining notes are on the crystal's structure and ground state.", "r²SCAN can choose the wrong magnetic order, or give one to a crystal that really has none."], "values": {"band_gap_eV": 3.61, "gap_type": "indirect", "least_direct_gap_eV": 3.74, "band_gap_with_spin_orbit_eV": 3.6, "sizes_of_the_largest_moments_within_atomic_spheres_μB": {"Cu": 0.75}}, "structure": {"cell": {"a": 4.853, "b": 5.947, "c": 6.13, "alpha": 68.31, "beta": 88.49, "gamma": 67.88}, "sites": [["Ca", "1a", 0, 0, 0], ["Cu", "1f", 0.5, 0, 0.5], ["W", "2i", 0.2449, 0.5196, 0.6721], ["O", "2i", 0.1615, 0.2977, 0.4884], ["O", "2i", 0.2015, 0.3048, 0.9439], ["O", "2i", 0.2858, 0.7821, 0.7312], ["O", "2i", 0.3565, 0.6992, 0.323]], "relaxed_in": "r²SCAN", "starting_structure": "a calculated one from the Alexandria database"}, "ground_state": {"method": "r²SCAN", "program": "dft", "energy_above_hull_meV_per_atom": 40, "band_gap_eV": 1.48, "band_gap_with_spin_orbit_eV": 1.47, "magnetic_order": "antiferromagnetic"}, "notes_on_the_results": {"notes": ["The gap with spin–orbit coupling is HSE06's, less the 0.01 eV that the coupling takes from the gap in r²SCAN on this structure."]}, "run_times": {"this_property": ["HSE06 single point with band energies (24 atoms, 36 k-points, bands at 6 k-points, spin-polarised): 74 s on 16 vCPUs (AMD EPYC)."]}}